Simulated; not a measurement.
{"formula": "ZnInGaO4", "space_group": "R3m", "property": "Seebeck coefficient against doping and temperature", "of": {"carriers": "electrons"}, "method": {"name": "Boltzmann equation at a constant relaxation time, on r²SCAN's bands with spin–orbit coupling", "program": "The DFT code and BoltzTraP2 26.3.1", "known_error": "In our only tests with gaps over 1 eV in r²SCAN, on three oxides and TiCoSb, whose gaps reach 2.2 eV, it fell short of all 14 measured coefficients, typically by a third. Our checks add no k-points between the lines that a note describes, so a value can occasionally be off by several times what they show, above all where many bands cross near an edge, as in a supercell."}, "notes": ["Each mass is that of one parabolic band with as many electrons and the same conductivity or Seebeck coefficient.", "The values without an axis are for grains of all orientations side by side.", "While one sign of carrier conducts, the coefficient depends on how the relaxation time changes with energy, and not on its length. The second set of values has scattering in proportion to the density of states, which in doped crystals missed measurements by more, nearly always falling short, and sometimes had the wrong sign.", "The highest power factor is sought among the dopings of 10¹⁷ to 10²¹ per cm³ that give the coefficient the carriers' own sign, and leave the Fermi level within 0.5 eV of the gap.", "Doping only moves the Fermi level in the static crystal's bands, which is crude at 10²¹ per cm³. Phonon drag and polarons are left out, and whether the crystal can be so doped or so heated isn't calculated.", "The remaining notes are on the crystal's structure and ground state.", "The gap of an oxide of Zn, Cd, In or tetravalent Sn in r²SCAN is often half the real one."], "caution": "Some of these results are doubtful; see the notes after them.", "structure": {"cell": {"a": 3.311, "c": 25.763}, "sites": [["Zn", "3a", 0, 0, 0], ["In", "3a", 0, 0, 0.2157], ["Ga", "3a", 0, 0, 0.4316], ["O", "3a", 0, 0, 0.0978], ["O", "3a", 0, 0, 0.3553], ["O", "3a", 0, 0, 0.5074], ["O", "3a", 0, 0, 0.9235]], "relaxed_in": "r²SCAN", "starting_structure": "a calculated one from the Materials Project"}, "values": {"net_doping_per_cm3": [1e+18, 1e+19, 1e+20, 1e+21], "seebeck_coefficient_microvolt_per_K": {"300 K": [-305, -129, -34, null], "600 K": [-395, -205, -67, null], "900 K": [-449, -256, -97, null]}, "seebeck_coefficient_with_scattering_by_density_of_states_microvolt_per_K": {"300 K": [-260, -93, -17, null], "600 K": [-345, -160, -37, null], "900 K": [-397, -205, -57, null]}, "seebeck_coefficient_by_axis_microvolt_per_K": {"a": {"300 K": [-305, -129, -34, null], "600 K": [-395, -206, -67, null], "900 K": [-450, -256, -98, null]}, "c": {"300 K": [-304, -129, -34, null], "600 K": [-394, -205, -67, null], "900 K": [-449, -256, -97, null]}}, "conductivity_over_relaxation_time_1e18_per_ohm_m_s": {"300 K": [0.12, 1.2, 10, null], "600 K": [0.11, 1.1, 10, null], "900 K": [0.11, 1.1, 9.8, null]}, "conductivity_over_relaxation_time_by_axis_1e18_per_ohm_m_s": {"a": {"300 K": [0.12, 1.2, 10, null], "600 K": [0.11, 1.1, 10, null], "900 K": [0.11, 1.1, 9.8, null]}, "c": {"300 K": [0.12, 1.2, 10, null], "600 K": [0.12, 1.1, 10, null], "900 K": [0.11, 1.1, 10, null]}}, "undoped_seebeck_coefficient_microvolt_per_K": {"900 K": -822}, "undoped_seebeck_coefficient_with_scattering_by_density_of_states_microvolt_per_K": {"900 K": -946}, "undoped_seebeck_coefficient_by_axis_microvolt_per_K": {"a": {"900 K": -752}, "c": {"900 K": -974}}, "undoped_conductivity_over_relaxation_time_1e18_per_ohm_m_s": {"900 K": 0.00019}, "undoped_conductivity_over_relaxation_time_by_axis_1e18_per_ohm_m_s": {"a": {"900 K": 0.0002}, "c": {"900 K": 0.00018}}, "undoped_carriers_of_each_sign_per_cm3": {"900 K": 1600000000000000.0}, "fermi_level_above_the_conduction_band_bottom_eV": {"300 K": [-0.02, 0.06, 0.31, null], "600 K": [-0.11, 0.03, 0.3, null], "900 K": [-0.21, -0.02, 0.29, null]}, "conductivity_mass_in_electron_masses": {"300 K": [0.23, 0.24, 0.28, null], "600 K": [0.25, 0.25, 0.28, null], "900 K": [0.26, 0.26, 0.29, null]}, "seebeck_mass_in_electron_masses": {"300 K": [0.23, 0.23, 0.25, null], "600 K": [0.23, 0.23, 0.25, null], "900 K": [0.24, 0.24, 0.25, null]}, "highest_power_factor_over_relaxation_time_1e10_W_per_m_K2_s": {"300 K": 1.9, "600 K": 5.4, "900 K": 9.8}, "doping_at_that_power_factor_per_cm3": {"300 K": 9e+18, "600 K": 3e+19, "900 K": 5e+19}, "seebeck_coefficient_at_that_power_factor_microvolt_per_K": {"300 K": -134, "600 K": -135, "900 K": -135}, "gap_of_these_bands_eV": 1.75}, "ground_state": {"method": "r²SCAN", "program": "dft", "energy_above_hull_meV_per_atom": 22, "magnetic_order": "none"}, "notes_on_the_results": {"notes": ["The bands have a gap of 1.75 eV, against a gap of 1.77 eV without spin–orbit coupling.", "Within 0.3 eV of their bottom, the conduction bands have minima at Γ (one valley).", "The sums count the calculated bands' states within 1.2 eV of the band edges, with BoltzTraP2's limit on the Fermi function's argument (fd._FD_XMAX) set to 60. For the second set, our script finds the mean squared velocity at each energy in bins of 0.005 meV, on up to eight randomly shifted k-meshes.", "BoltzTraP2 interpolated the bands from 652 k-points that symmetry leaves distinct, and misses further points near the edges by about 1 meV. The crystal's lattice planes lie up to 8.6 Å apart, so each k-point near a band edge was put on a line of 16 across the zone, at right angles to those planes. As a check, the sums were repeated with lines of half as many, and with a Fourier series that is smoother from one line to the next, each time with other random shifts. That changes the given tables of Seebeck coefficients and conductivities by 2% or less, with a coefficient's size taken as at least 86 μV/K and at most 500.", "The undoped values hang on the gap, and the coefficient above all on the assumption that electrons and holes have the same relaxation time. At 900 K they hold only for a perfect crystal, since a real one's defects can outnumber so few carriers. At 300 and 600 K so few carriers cross the gap that they aren't given.", "A null Seebeck coefficient at one doping is where the Fermi level would lie over 0.5 eV beyond the gap, which wasn't calculated."]}, "run_times": {"this_property": ["r²SCAN+SOC single point with band energies (7 atoms, 121 k-points, bands at 66 k-points): 22 s on 16 vCPUs (AMD EPYC).", "r²SCAN+SOC single point with band energies, 5 runs (7 atoms, 121 k-points): from 25 s (bands at 18 k-points) to 3.3 min (bands at 185 k-points) on 4 vCPUs, summing to 9.5 min.", "BoltzTraP2, band interpolation and Boltzmann transport, 3 runs (7 atoms, 12 bands): from 34 s (332 irreducible k-points) to 42 s (652 irreducible k-points) on 4 vCPUs (AMD EPYC), summing to 1.9 min.", "BoltzTraP2, band interpolation and search for valleys (7 atoms, 12 bands, 105 irreducible k-points): 7 s on 4 vCPUs (AMD EPYC).", "Together these used 52 vCPU-minutes."]}}